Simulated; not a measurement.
{"formula": "Sr2PtZn3Ga4", "space_group": "P-4m2", "property": "relaxed structure and formation energy", "method": {"name": "r²SCAN", "program": "dft", "known_error": "On alloys and other crystals with few anions or none in our tests, it missed measured formation enthalpies by 0.05 eV per atom and volumes by 1.5% on average. Its competing phases and elements may have used any of our builds. Put on one zero, their energies agreed within 0.13 meV per atom in nine of ten, but about one magnetic run in fifty ended in another state."}, "notes": ["A learned potential took the relaxation's first steps, and DFT finished it. No distortion of lower symmetry was looked for, except any that an order of spins or orbitals brings, so the crystal may be unstable against one.", "The values with spin–orbit coupling rest on a further run, with no atom moved. All the others leave it out.", "The hull is built from a list of measured and predicted phases of these elements, in the same method. Most of those were relaxed by a learned potential and then loosely by DFT, which in a few left the potential's cell as it was.", "In our tests the cohesive energies of 22 transition metals missed by 0.4 eV per atom on average, and a compound carries its elements' errors in proportion.", "The states at the Fermi level are averaged over about 0.1 eV.", "A label such as Zn1 counts that element's sites, in the structure's order.", "The formation energy is relative to fcc Sr (ferromagnetic in r²SCAN, unlike the real metal; the moments lower that metal by about 8 meV per Sr atom), fcc Pt, hcp Zn and α-Ga.", "Our list of phases has no other structure of this formula, so none was compared."], "values": {"formation_energy_eV_per_atom": -0.513, "energy_above_hull_meV_per_atom": 52, "cohesive_energy_eV_per_atom": 3.02, "band_gap_eV": 0.0, "states_at_fermi_level_per_eV_per_atom": 0.41, "unenhanced_sommerfeld_coefficient_mJ_per_K2_per_mol_of_atoms": 0.97, "density_g_per_cm3": 6.99, "volume_Å3_per_atom": 20.08, "magnetic_order": "none", "formation_energy_with_spin_orbit_eV_per_atom": -0.507, "band_gap_with_spin_orbit_eV": 0.0, "states_at_fermi_level_with_spin_orbit_per_eV_per_atom": 0.42, "dimensions_of_bonding": 3, "is_polar": false, "nearest_neighbours_Å": {"Pt–Ga": 2.54, "Zn–Ga": 2.54, "Sr–Zn": 3.32}, "neighbours": {"Sr": "6 Zn (4 at 3.32 and 2 at 3.40 Å), 8 Ga (4 at 3.34 and 4 at 3.46 Å) and 2 Pt at 3.40 Å", "Pt": "4 Ga at 2.54 Å, 4 Zn at 3.07 Å and 4 Sr at 3.40 Å [distorted cuboctahedron]", "Zn1": "4 Ga at 2.54 Å, 4 Pt at 3.07 Å and 4 Sr at 3.40 Å [distorted cuboctahedron]", "Zn2": "5 Ga (1 at 2.57 and 4 at 2.60 Å) and 4 Sr at 3.32 Å", "Ga1 and Ga2": "4 Zn at 2.60 Å, 4 Ga at 3.07 Å and 4 Sr at 3.46 Å [distorted cuboctahedron]", "Ga3": "2 Pt at 2.54 Å, 3 Zn (2 at 2.54 and 1 at 2.57 Å) and 4 Sr at 3.34 Å"}, "lowest_mixture_of_other_formulas": [{"formula": "Sr4Zn51", "space_group": "R-3", "share_of_atoms": 0.324, "formation_energy_eV_per_atom": -0.219, "structure_is_from": "the Materials Project"}, {"formula": "SrPtGa3", "space_group": "Cmcm", "share_of_atoms": 0.235, "formation_energy_eV_per_atom": -0.761, "structure_is_by_analogy": true}, {"formula": "SrGa2", "space_group": "P6/mmm", "share_of_atoms": 0.229, "formation_energy_eV_per_atom": -0.602, "structure_is_from": "the Materials Project"}, {"formula": "SrPtGa2", "space_group": "Cmcm", "share_of_atoms": 0.212, "formation_energy_eV_per_atom": -0.835, "structure_is_by_analogy": true}], "energy_above_that_mixture_meV_per_atom": 52}, "structure": {"cell": {"a": 4.345, "c": 10.636}, "sites": [["Sr", "2g", 0, 0.5, 0.2464], ["Pt", "1a", 0, 0, 0], ["Zn", "1b", 0.5, 0.5, 0], ["Zn", "2g", 0, 0.5, 0.6342], ["Ga", "1c", 0.5, 0.5, 0.5], ["Ga", "1d", 0, 0, 0.5], ["Ga", "2g", 0, 0.5, 0.8762]], "relaxed_in": "r²SCAN", "before_relaxation": {"source": "a calculated one from the Alexandria database", "space_group": "P-4m2", "cell": {"a": 4.422, "c": 10.607}, "sites": [["Sr", "2g", 0, 0.5, 0.2466], ["Pt", "1a", 0, 0, 0], ["Zn", "1b", 0.5, 0.5, 0], ["Zn", "2g", 0, 0.5, 0.6337], ["Ga", "1c", 0.5, 0.5, 0.5], ["Ga", "1d", 0, 0, 0.5], ["Ga", "2g", 0, 0.5, 0.8763]]}}, "notes_on_the_results": {"notes": ["No lower state came from starting with parallel spins."]}, "run_times": {"relaxation_and_ground_state": ["The learned potential PET-MAD, first guess at the structure, which DFT may not use (10 atoms): 9 s on 4 vCPUs (AMD EPYC).", "r²SCAN single point, 5 runs (10 atoms): from 15 s (192 k-points, light settings) to 30 s (432 k-points) on 4 vCPUs, summing to 2.1 min.", "r²SCAN relaxation, 2 runs (10 atoms, 5 steps): 13 s (196 k-points) and 18 s (432 k-points) on 16 vCPUs (AMD EPYC).", "r²SCAN single point with band energies (10 atoms, 256 k-points, bands at 115 k-points): 15 s on 16 vCPUs (AMD EPYC).", "r²SCAN single point with density of states (10 atoms, 147 k-points, 1,176-point k-mesh for the density of states): 12 s on 16 vCPUs (AMD EPYC).", "r²SCAN+SOC single point with density of states (10 atoms, 147 k-points, 1,176-point k-mesh for the density of states): 40 s on 16 vCPUs (AMD EPYC).", "Together these used 35 vCPU-minutes."]}}